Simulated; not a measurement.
{"formula": "WCrCo2", "space_group": "P4/mmm", "property": "orbital make-up of the electronic states", "method": {"name": "r²SCAN, with Löwdin's projections of the states", "program": "our DFT code", "known_error": "In our tests on 61 crystals, our DFT code and VASP agreed within 0.05 eV on a centre and 1 point on a share nine times in ten, but another choice of orbitals often changes a share by 10 to 60% of itself, and typically moves a centre by 0.1 eV, or by 0.3 for an early metal's d and 0.7 for a metal's p."}, "notes": ["Our DFT code projects the states on free atoms' orbitals, made orthogonal by Löwdin's method, and our own script averages over energy, so counts and shares are approximate.", "A shell's centre is the mean energy of the middle 80% of its filled states, over all its element's atoms, and its marks are the means around their 10% and 90% points. Its count includes its share of the bonds, so a formally empty shell has one too.", "Energies are from the Fermi level, and states are counted down to −12 eV, or −17 for W 5d and Cr 3d. A shell may have gaps between its marks, so its centre is a mean and needn't be a level. Weight in a distant band can pull a mark far out, and the centre too.", "Densities of states are of both spins, and are converged to about 5%, except beside narrow peaks and in dips. Those at the Fermi level are averaged over about 0.1 eV, so beside a steep edge they take in its tail.", "The rest of the states lies in shells that aren't named, such as most elements' outer s, or in no orbital, as between the atoms. Most metals' empty p shells aren't projected on, so their neighbours' counts and shares take in part of that weight.", "These states are calculated without spin–orbit coupling, which would split W 5d.", "The remaining notes are on the crystal's structure and ground state.", "r²SCAN puts the magnetic metals Cr, Fe and Co too low in energy beside many of their compounds, so one that has been made can seem unstable, most of all where that element is among its competing phases.", "r²SCAN can give a metal moments that are too large, or that the real one lacks, and can choose the wrong order."], "structure": {"cell": {"a": 3.625, "c": 3.602}, "sites": [["W", "1a", 0, 0, 0], ["Cr", "1c", 0.5, 0.5, 0], ["Co", "2e", 0, 0.5, 0.5]], "relaxed_in": "r²SCAN", "starting_structure": "a calculated one from the Alexandria database"}, "values": {"filled_shells": {"W 5d": {"electrons_per_atom": 5.0, "centre_eV": -3.29, "lower_mark_eV": -5.2, "upper_mark_eV": -0.9}, "Cr 3d": {"electrons_per_atom": 5.2, "centre_eV": -2.18, "lower_mark_eV": -4.6, "upper_mark_eV": -0.4}, "Co 3d": {"electrons_per_atom": 7.8, "centre_eV": -2.05, "lower_mark_eV": -4.1, "upper_mark_eV": -0.7}}, "states_at_the_fermi_level_per_eV_per_atom": 0.52, "mean_states_per_eV_per_atom_in_ranges_from_the_fermi_level": {"−1.5 to 0 eV": 1.55, "−0.3 to 0 eV": 0.71, "0 to 0.3 eV": 0.46, "0 to 1.5 eV": 0.92}, "shares_at_the_fermi_level_percent": {"Co 3d": 49, "Cr 3d": 27, "W 5d": 15, "the rest": 9}, "states_at_the_fermi_level_per_eV_per_atom_of_its_element": {"W 5d": 0.32, "Cr 3d": 0.56, "Co 3d": 0.51}}, "ground_state": {"method": "r²SCAN", "program": "our DFT code", "energy_above_hull_meV_per_atom": 225, "magnetic_order": "antiferromagnetic"}, "notes_on_the_results": {"notes": ["Within 1.5 eV of the Fermi level the density of states, per eV and atom and averaged over about 0.1 eV, is highest (2.30) at −1.45 eV. It stays above half of that from −2.68 to −0.33 eV, which reaches beyond those 1.5 eV. Within 1.5 eV of the Fermi level it is lowest (0.37) at +0.30 eV."]}, "run_times": {"this_property": ["Our DFT code, r²SCAN single point with density of states (8 atoms, 10×10×10 k-mesh, 18×18×18 k-mesh for the density of states, spin-polarised): 20 s on 16 vCPUs (AMD EPYC)."]}}